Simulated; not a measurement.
{"formula": "CsPH2Cl8", "space_group": "P-1", "property": "spin–orbit splittings at the band edges", "method": {"name": "r²SCAN with spin–orbit coupling", "program": "dft", "known_error": "In our tests on 11 semiconductors with no atom heavier than tellurium, r²SCAN's split-off energies were typically 5% under the measured ones (in Carrier and Wei, arXiv:cond-mat/0403409), while its gaps are usually too narrow, and its spin splittings have had only one test against measurement (Sakano et al., arXiv:1205.3005)."}, "notes": ["The bands, and so the gap, were made self-consistent with spin–orbit coupling, with no atom moved.", "The crystal has an inversion, which with time reversal keeps every level twofold, so no band's spins are split.", "Coordinates of k are in the reciprocal axes of the conventional cell.", "The remaining notes are on the crystal's structure and ground state.", "The gap of a halide in r²SCAN+rVV10 is typically 25 to 35% too narrow, by our tests."], "structure": {"cell": {"a": 6.237, "b": 6.255, "c": 7.664, "alpha": 76.68, "beta": 84.61, "gamma": 83.45}, "sites": [["Cs", "1a", 0, 0, 0], ["P", "1g", 0, 0.5, 0.5], ["H", "2i", 0.3917, 0.2204, 0.2771], ["Cl", "2i", 0.0916, 0.5437, 0.7538], ["Cl", "2i", 0.197, 0.1837, 0.5397], ["Cl", "2i", 0.2745, 0.6632, 0.3667], ["Cl", "2i", 0.4612, 0.2132, 0.1127]], "relaxed_in": "r²SCAN+rVV10", "starting_structure": "a calculated one from the Alexandria database"}, "values": {"r²SCAN_gap_without_the_coupling_eV": 2.37, "r²SCAN_gap_with_the_coupling_eV": 2.37, "valence_top_at": "near k = (0.48, −0.06, 0.5)", "conduction_bottom_at": "Γ", "valence_spin_splitting_meV": 0, "valence_spin_splitting_coefficient_α_eV_Å": 0, "conduction_spin_splitting_meV": 0, "conduction_spin_splitting_coefficient_α_eV_Å": 0}, "ground_state": {"method": "r²SCAN+rVV10", "program": "dft", "energy_above_hull_meV_per_atom": 24, "magnetic_order": "none"}, "notes_on_the_results": {"notes": ["Without the coupling, neither edge is a threefold level that lies clear of the other bands, so no split-off energy is given."]}, "run_times": {"this_property": ["r²SCAN single point (12 atoms, 36 k-points): 15 s on 4 vCPUs (Intel Xeon).", "r²SCAN single point (12 atoms, 144 k-points): 9 s on 16 vCPUs (Intel Xeon).", "r²SCAN single point with band energies, 2 runs (12 atoms, 36 k-points): 6 s (bands at 51 k-points) and 7 s (bands at 150 k-points) on 16 vCPUs (Intel Xeon).", "r²SCAN single point with band energies (12 atoms, 36 k-points, bands at 15 k-points): 15 s on 4 vCPUs (Intel Xeon).", "r²SCAN+SOC single point with band energies (12 atoms, 36 k-points, with a search for the band edges over many further k-points): 16 s on 16 vCPUs (Intel Xeon).", "Together these used 12 vCPU-minutes."]}}